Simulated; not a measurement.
{"formula": "TiAl", "space_group": "Cmcm", "property": "optical response and colour of a metal", "method": {"name": "r²SCAN", "program": "dft", "known_error": "In our tests on 21 metals, its reflectance near 633 nm missed the measured one by 4 percentage points in the median, but by 19 to 28 in copper, TiN and AuAl₂, and in an earlier test by 38 in VN."}, "notes": ["The spectrum is that of independent particles, without local fields or spin–orbit coupling. The free electrons' damping isn't calculated, but taken as 0.1 eV. The transitions between bands are smeared by 0.1 eV, and their lifetimes, which would smooth peaks and dips, are left out.", "A reflectance is a flat surface's at normal incidence, and the colour is that of its mirror reflection in daylight. They and ε are means over polarisations. The film is free-standing and has that mean ε, and the sunlight is AM1.5G. The sphere is far smaller than the wavelength, and a value for a range is a mean over photon energy.", "The lowest plasmon is taken as the first energy at which ε₁ rises through zero with an ε₂ under 2, or under 5 if that zero is sharp. The strongest peak of energy loss can lie far higher. Over 8 eV ε₁ often grazes zero, so the plasmon can be many eV wide, and another zero could have counted. Its energy hasn't been tested against measurement."], "caution": "The crystal's structure or ground state is in some doubt; see the notes after the results.", "values": {"unscreened_plasma_energy_of_free_electrons_eV": 4.15, "least_unscreened_plasma_energy_over_polarisations_eV": 3.03, "polarisation_of_plasmon_and_onset": "along a", "lowest_plasmon_eV": 16.78, "interband_onset_eV": null, "reflectance_percent": {"450 nm": 49, "550 nm": 49, "633 nm": 49, "650 nm": 49}, "permittivity_at_633_nm": {"ε1": 3.2, "ε2": 18}, "interband_ε2": {"0.5 eV": 39, "0.75 eV": 28, "1 eV": 26, "1.25 eV": 22, "1.5 eV": 21, "2 eV": 18, "3 eV": 13, "5 eV": 9.2}, "colour_CIELAB": {"L*": 76, "a*": 0, "b*": 0, "C*": 0}, "sunlight_absorbed_by_an_opaque_piece_percent": 46, "daylight_through_a_10_nm_film_percent": 26, "width_of_hyperbolic_range_eV": 0.0, "absorption_of_a_small_sphere_in_water_um2_per_um3": {"400 to 700 nm": 15, "700 to 1350 nm": 6.3}, "mean_interband_ε2_from_800_to_2500_nm": 26}, "structure": {"cell": {"a": 3.002, "b": 10.435, "c": 4.172}, "sites": [["Ti", "4c", 0, 0.1672, 0.25], ["Al", "4c", 0, 0.4277, 0.25]], "relaxed_in": "r²SCAN", "starting_structure": "a calculated one from the Alexandria database"}, "ground_state": {"method": "r²SCAN", "program": "dft", "energy_above_hull_meV_per_atom": 55, "magnetic_order": "none"}, "notes_on_the_results": {"notes": ["The free electrons' plasma energy is 4.15 eV (5.5 along a, 3.0 along b and 3.5 along c). The plasmon is given for light polarised along a, where the crystal conducts best. That polarisation's ε₁ first rises through zero at 1.72 eV, but with an ε₂ of 13 that is too damped to count as a plasmon. The lowest zero that is sharp, or has little loss, is the plasmon at 16.78 eV.", "Up to 8 eV, the mean ε₂ of the transitions between bands has a local peak of 13 at 5.6 eV. For light polarised along a, the ε₂ of the transitions between bands is already over 1 at 0.3 eV, the lowest energy that is looked at, so no onset is given. A clear window, in which it stays under 1 just above the plasmon, is looked for only where the plasmon lies under 5 eV.", "At 633 nm, depending on the polarisation, it reflects 50% along a, 44% along b and 54% along c, a contrast of 10 points.", "The absorption of a small sphere of it in water has no strong, clear peak between 0.5 and 5 eV, but rises to 43 μm² per μm³ by 5 eV. The sphere's plasmon needs ε₁ near −3.5 and a small ε₂.", "From 2.06 eV to 5.72 eV, ε₁ is negative for one polarisation and positive for another, and that is the widest of several such stretches. But to count as hyperbolic it has to be larger in size than ε₂ in both, and no such range is 0.05 eV wide. Within that stretch it comes nearest at 4.40 eV, where ε is 3.6 + 6.9i along a, −1.8 + 11i along b and −2.9 + 8.7i along c.", "The remaining notes are on the crystal's structure and ground state.", "The crystal lies 55 meV per atom above another structure of this formula, one from the Materials Project in space group P4/mmm."]}, "run_times": {"this_property": ["r²SCAN single point with independent-particle optics (4 atoms, 900 k-points, 450-point k-mesh for the optics, 47 bands, k·p interpolation between the k-points): 33 s on 4 vCPUs (AMD EPYC)."]}}